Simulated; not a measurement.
{"material": "amorphous SiO₂/largely crystalline HfO₂ with an oxide layer of 50% Be and 50% Zr", "family": "dipole layers between amorphous silica and largely crystalline hafnia", "design": {"dopant": "Zr", "codopant": "Be", "share": 50}, "added_cations_1e14_per_cm2": {"Be": 3.63, "Zr": 3.63}, "method": "Learned potentials made this structure. NEP89 quenched the two films, and PET-MAD relaxed them, and then, with every mass set to 25 u, melted the middle of the stack at 5000 K, held it at 3200 K for 4.5 ps, cooled it to 1400 K in 9 ps and then to 100 K, and relaxed it. r²SCAN at 500 eV (PAW, Γ point, dipole correction) then relaxed it for up to 12 steps, towards 0.12 eV/Å. Atoms tagged 0 stayed where the potentials put them, and those tagged 2 moved as one body. The undoped stacks' and crystalline oxides' values were calculated beforehand in the DFT code, with the same PAW files. A threshold shift is the vacuum step of a blank, which is the same stack with a layer of HfO₂, less this stack's.", "check_against_measurements": "This method missed its check: for six elements, differences between mean shifts were 0.32 V off, where 0.25 was allowed and predicting no change gives 0.44. That supports a large change's direction, and not its size. The other quantities are unchecked. No measured shift was compared for Be. No measured shift was compared for Zr.", "limits": "There is no silicon channel, gate metal or fixed charge, and the layer was put at the interface by hand. The potentials have no explicit long-range electrostatics. PET-MAD's energies favour large dipoles more than r²SCAN's do, so it probably exaggerates differences between layers. The slab's free faces can set its gap. The melt's height is fixed by an assumed volume for each oxide, which the added thickness mostly repeats.", "note": "This is one small glass. Its step scatters from glass to glass by 0.6 to 1.2 V, depending on the layer, so only the mean of many is a prediction. A state's shares are as the DFT code divides it among the atoms, and another division would give other shares.", "zero_of_the_shifts": "The blank only adds HfO₂ to HfO₂, which should shift nothing, yet its vacuum step lies 0.26 ± 0.05 V from that of the stack with no layer, for an unknown cause. So the zero of these shifts is unsure by about that much, and those from the blank were mostly more negative than the measured ones.", "threshold_shift_of_all_cells_V": {"mean": 0.034, "standard_error": 0.067, "cells": 128, "mean_from_the_stack_with_no_layer": 0.299}, "r2SCAN": {"vacuum_step_hafnia_less_silica_eV": -0.026, "slab_gap_eV": 3.53, "highest_filled_state_shares": {"Si": 0.0, "O": 0.96, "Hf": 0.04, "Be": 0.0, "Zr": 0.0}, "lowest_empty_state_shares": {"Si": 0.01, "O": 0.35, "Hf": 0.23, "Be": 0.01, "Zr": 0.4}, "threshold_shift_V": -1.995, "largest_force_left_eV_per_angstrom": 0.074, "dopants": {"Be": {"effective_coordination_number": 3.81, "oxygen_bond_angstrom": 1.65, "share_of_its_oxygens_on_Si": 0.38, "share_of_its_oxygens_on_Hf": 0.77}, "Zr": {"effective_coordination_number": 4.73, "oxygen_bond_angstrom": 2.044, "share_of_its_oxygens_on_Si": 0.26, "share_of_its_oxygens_on_Hf": 0.79}}, "Si_O_Si_bridges": 42, "oxygens_on_one_Si": 12, "O_O_bonds": 0}, "structure_from_the_learned_potentials": {"cell_angstrom": [10.5, 10.5, 28.0], "elements": "Si O O Si O O Si O O O O O O O O O O O Si Si O Si O O O O Si Si O O Si O O Si Si O Si O Si Si O O O O Si Si O O O O O O O Si Si O O O Si Si Si O O Si O O O Si O O O Si O Hf Hf O Hf O O O Hf O O Hf O O O O O O Hf Hf Hf O O O O Hf O Hf Hf O O Hf Hf O O Hf O Hf Hf O Hf O Hf O Hf O O O O O Hf O O Hf O O O Hf O O O O O O O O O O O Hf O Hf Be O Zr Be O O O Be O O O O O Zr O Be O Zr Zr O", "tags": "11011001011100100110111101100100010001010000011110010010001101101000101011122212211221222112121122221112122112222112111122112212112121122122111211111111111111111111", "positions_angstrom": [[5.372, 9.12, 10.811], [3.355, 6.569, 9.82], [6.627, 9.704, 5.358], [1.052, 2.673, 11.899], [7.172, 5.353, 12.88], [6.718, 4.893, 7.552], [4.509, 2.993, 8.265], [5.897, 2.89, 9.079], [7.6, 8.615, 7.65], [8.656, 1.142, 13.708], [6.395, 3.019, 12.181], [9.079, 9.354, 9.735], [5.556, 5.339, 5.215], [1.045, 4.351, 5.876], [4.313, 9.896, 9.869], [8.348, 3.036, 8.215], [1.243, 9.675, 5.489], [4.989, 5.223, 11.437], [9.789, 6.341, 10.369], [0.204, 8.68, 6.265], [2.818, 6.636, 12.522], [5.883, 9.754, 13.682], [4.553, 7.915, 11.577], [8.505, 6.846, 9.48], [4.457, 6.346, 7.334], [10.232, 2.666, 10.865], [3.892, 6.395, 11.326], [7.862, 9.688, 6.435], [9.864, 2.401, 6.178], [10.307, 4.996, 9.651], [4.021, 10.445, 8.375], [7.293, 3.114, 5.767], [2.915, 6.08, 5.242], [0.57, 3.589, 9.744], [3.371, 5.82, 8.397], [4.822, 3.277, 6.686], [7.117, 3.914, 8.796], [1.179, 9.891, 10.256], [1.555, 5.878, 6.131], [6.45, 4.504, 11.614], [3.652, 4.265, 8.815], [3.831, 10.454, 5.254], [1.917, 5.953, 7.712], [3.85, 1.557, 8.464], [6.113, 4.17, 6.213], [1.23, 10.1, 11.871], [6.538, 8.453, 9.977], [0.425, 7.47, 10.11], [5.98, 9.937, 12.053], [1.891, 1.73, 6.107], [5.171, 9.845, 7.393], [1.544, 1.16, 12.083], [8.015, 0.734, 6.923], [0.844, 2.901, 6.612], [6.348, 5.523, 14.334], [9.223, 9.119, 5.757], [2.683, 10.059, 7.539], [0.941, 3.118, 8.225], [0.145, 8.93, 9.474], [7.932, 8.329, 9.193], [2.395, 0.167, 6.052], [2.426, 9.371, 12.708], [2.256, 7.622, 14.911], [8.362, 2.306, 6.744], [10.366, 9.592, 12.571], [4.749, 7.971, 5.335], [0.517, 7.113, 5.874], [4.431, 6.442, 5.72], [7.321, 4.624, 10.247], [0.293, 8.938, 7.872], [1.886, 3.583, 10.775], [5.069, 9.499, 5.794], [5.138, 6.496, 14.124], [7.887, 0.998, 17.708], [9.171, 6.028, 13.907], [3.623, 9.18, 20.966], [4.74, 7.432, 21.255], [6.105, 0.429, 22.727], [0.628, 8.601, 17.581], [3.622, 5.685, 20.966], [4.738, 0.431, 21.252], [7.753, 4.428, 17.23], [6.389, 2.084, 18.274], [7.404, 9.174, 22.355], [3.623, 2.183, 20.964], [8.318, 7.36, 17.936], [8.873, 5.678, 20.966], [6.15, 2.175, 20.768], [8.548, 0.425, 22.777], [2.506, 6.46, 17.233], [7.56, 8.272, 16.359], [2.155, 9.179, 22.359], [8.705, 5.516, 18.5], [3.299, 3.933, 22.778], [0.746, 10.288, 15.289], [1.119, 3.512, 15.88], [8.548, 3.923, 22.776], [4.738, 3.934, 21.252], [8.553, 7.427, 22.783], [7.4, 2.174, 22.353], [4.019, 6.834, 15.749], [7.259, 9.102, 14.305], [10.353, 5.489, 17.342], [2.152, 2.181, 22.354], [2.723, 9.957, 14.846], [0.856, 3.931, 22.728], [8.875, 9.174, 20.966], [0.242, 10.495, 17.387], [5.975, 4.027, 14.866], [9.992, 7.426, 21.258], [9.988, 3.926, 21.253], [0.904, 9.17, 20.775], [7.403, 5.675, 22.355], [1.605, 1.504, 17.934], [4.821, 9.191, 18.098], [3.304, 7.433, 22.785], [0.545, 3.373, 17.833], [8.871, 10.067, 16.367], [6.695, 9.817, 17.619], [4.714, 3.867, 19.083], [6.151, 9.173, 20.771], [6.111, 7.427, 22.729], [3.429, 2.192, 18.673], [9.717, 3.912, 19.209], [6.106, 3.929, 22.727], [2.152, 5.682, 22.358], [3.992, 2.679, 16.744], [0.9, 2.175, 20.77], [5.577, 7.895, 16.543], [5.903, 3.548, 17.067], [6.151, 5.676, 20.77], [2.249, 3.989, 18.716], [0.901, 5.675, 20.773], [9.541, 2.245, 16.979], [7.335, 2.274, 15.979], [3.299, 0.432, 22.777], [8.872, 2.174, 20.963], [4.431, 7.448, 19.09], [0.861, 7.426, 22.734], [0.857, 0.431, 22.728], [4.276, 0.414, 19.058], [3.613, 5.593, 18.67], [3.455, 9.492, 16.662], [9.989, 0.425, 21.253], [2.12, 6.13, 13.922], [9.546, 7.767, 15.059], [2.868, 3.165, 15.062], [0.295, 4.022, 14.572], [9.16, 4.061, 14.726], [3.086, 1.305, 14.45], [3.106, 5.128, 14.716], [8.616, 3.289, 16.106], [7.5, 6.317, 15.173], [5.773, 0.757, 14.24], [9.527, 6.222, 11.962], [1.122, 3.333, 13.371], [9.474, 0.398, 18.885], [9.407, 9.93, 14.266], [4.466, 8.966, 14.009], [3.483, 8.226, 12.802], [4.827, 5.385, 17.044], [0.745, 7.086, 16.357], [7.026, 2.212, 13.93], [0.6, 5.703, 14.393]]}, "structure_after_r2SCAN": {"cell_angstrom": [10.5, 10.5, 28.0], "elements": "Si O O Si O O Si O O O O O O O O O O O Si Si O Si O O O O Si Si O O Si O O Si Si O Si O Si Si O O O O Si Si O O O O O O O Si Si O O O Si Si Si O O Si O O O Si O O O Si O Hf Hf O Hf O O O Hf O O Hf O O O O O O Hf Hf Hf O O O O Hf O Hf Hf O O Hf Hf O O Hf O Hf Hf O Hf O Hf O Hf O O O O O Hf O O Hf O O O Hf O O O O O O O O O O O Hf O Hf Be O Zr Be O O O Be O O O O O Zr O Be O Zr Zr O", "tags": "11011001011100100110111101100100010001010000011110010010001101101000101011122212211221222112121122221112122112222112111122112212112121122122111211111111111111111111", "positions_angstrom": [[5.368, 9.164, 10.804], [3.358, 6.629, 9.78], [6.627, 9.704, 5.358], [1.006, 2.759, 11.846], [7.129, 5.453, 12.798], [6.718, 4.893, 7.552], [4.509, 2.993, 8.265], [5.9, 2.889, 9.072], [7.6, 8.615, 7.65], [8.622, 1.238, 13.584], [6.333, 3.091, 12.112], [9.077, 9.406, 9.722], [5.556, 5.339, 5.215], [1.045, 4.351, 5.876], [4.291, 9.9, 9.86], [8.348, 3.036, 8.215], [1.243, 9.675, 5.489], [4.945, 5.274, 11.38], [9.788, 6.384, 10.324], [0.204, 8.68, 6.265], [2.761, 6.731, 12.446], [5.845, 9.86, 13.642], [4.562, 7.959, 11.564], [8.502, 6.894, 9.455], [4.457, 6.346, 7.334], [10.195, 2.738, 10.806], [3.866, 6.464, 11.297], [7.862, 9.688, 6.435], [9.864, 2.401, 6.178], [10.287, 5.059, 9.553], [4.021, 10.445, 8.375], [7.293, 3.114, 5.767], [2.915, 6.08, 5.242], [0.543, 3.656, 9.705], [3.371, 5.82, 8.397], [4.822, 3.277, 6.686], [7.117, 3.914, 8.796], [1.185, 9.967, 10.186], [1.555, 5.878, 6.131], [6.41, 4.578, 11.566], [3.652, 4.265, 8.815], [3.831, 10.454, 5.254], [1.917, 5.953, 7.712], [3.85, 1.557, 8.464], [6.113, 4.17, 6.213], [1.231, 10.199, 11.797], [6.548, 8.506, 9.988], [0.424, 7.524, 10.114], [5.94, 10.038, 12.013], [1.891, 1.73, 6.107], [5.171, 9.845, 7.393], [1.537, 1.261, 11.996], [8.015, 0.734, 6.923], [0.844, 2.901, 6.612], [6.3, 5.639, 14.246], [9.223, 9.119, 5.757], [2.683, 10.059, 7.539], [0.941, 3.118, 8.225], [0.141, 8.976, 9.467], [7.933, 8.375, 9.196], [2.395, 0.167, 6.052], [2.436, 9.48, 12.615], [2.204, 7.745, 14.785], [8.362, 2.306, 6.744], [10.365, 9.69, 12.484], [4.749, 7.971, 5.335], [0.517, 7.113, 5.874], [4.431, 6.442, 5.72], [7.307, 4.675, 10.213], [0.293, 8.938, 7.872], [1.842, 3.69, 10.743], [5.069, 9.499, 5.794], [5.089, 6.608, 14.022], [7.817, 1.132, 17.585], [9.13, 6.126, 13.843], [3.512, 9.321, 20.809], [4.63, 7.573, 21.098], [5.995, 0.57, 22.57], [0.58, 8.744, 17.459], [3.511, 5.826, 20.809], [4.628, 0.572, 21.095], [7.685, 4.55, 17.128], [6.257, 2.16, 18.101], [7.293, 9.315, 22.198], [3.512, 2.324, 20.807], [8.32, 7.5, 17.819], [8.763, 5.819, 20.81], [6.039, 2.316, 20.612], [8.438, 0.566, 22.62], [2.444, 6.591, 17.107], [7.521, 8.406, 16.272], [2.045, 9.32, 22.202], [8.65, 5.648, 18.383], [3.188, 4.073, 22.622], [0.702, 10.432, 15.193], [1.087, 3.636, 15.789], [8.437, 4.064, 22.619], [4.627, 4.074, 21.095], [8.442, 7.567, 22.626], [7.29, 2.315, 22.196], [3.98, 6.983, 15.65], [7.229, 9.201, 14.22], [10.293, 5.614, 17.214], [2.042, 2.322, 22.198], [2.674, 10.087, 14.762], [0.746, 4.072, 22.571], [8.764, 9.315, 20.809], [0.187, 10.636, 17.293], [5.922, 4.142, 14.756], [9.882, 7.567, 21.101], [9.878, 4.067, 21.096], [0.793, 9.31, 20.618], [7.293, 5.816, 22.198], [1.564, 1.626, 17.806], [4.792, 9.321, 18.005], [3.194, 7.574, 22.628], [0.502, 3.499, 17.731], [8.826, 10.215, 16.251], [6.668, 9.932, 17.516], [4.661, 4.008, 18.924], [6.041, 9.313, 20.614], [6.0, 7.567, 22.572], [3.386, 2.317, 18.534], [9.638, 4.043, 19.061], [5.996, 4.07, 22.57], [2.042, 5.822, 22.201], [3.931, 2.82, 16.605], [0.789, 2.316, 20.614], [5.548, 8.021, 16.446], [5.833, 3.687, 16.947], [6.04, 5.817, 20.613], [2.2, 4.117, 18.595], [0.79, 5.816, 20.616], [9.489, 2.376, 16.878], [7.3, 2.406, 15.872], [3.188, 0.573, 22.62], [8.762, 2.314, 20.806], [4.362, 7.574, 18.94], [0.751, 7.566, 22.577], [0.747, 0.572, 22.571], [4.196, 0.534, 18.917], [3.545, 5.722, 18.539], [3.432, 9.608, 16.546], [9.878, 0.566, 21.096], [2.064, 6.248, 13.852], [9.501, 7.894, 14.952], [2.823, 3.291, 14.941], [0.245, 4.14, 14.508], [9.113, 4.172, 14.655], [3.057, 1.418, 14.339], [3.058, 5.247, 14.604], [8.564, 3.42, 16.029], [7.449, 6.43, 15.082], [5.747, 0.859, 14.209], [9.511, 6.228, 11.898], [1.038, 3.419, 13.307], [9.408, 0.539, 18.769], [9.385, 10.037, 14.176], [4.434, 9.062, 13.955], [3.453, 8.312, 12.766], [4.77, 5.527, 16.907], [0.692, 7.215, 16.263], [7.008, 2.305, 13.853], [0.551, 5.809, 14.318]]}, "run_times": ["melt and quench of 2 cells with the learned potential PET-MAD, 64 runs (164 atoms): 2,131 to 5,766 s each on 4 vCPUs (AMD EPYC, Intel Xeon).", "r²SCAN relaxation, 128 runs (164 atoms): 101 to 643 s each on 16 vCPUs (AMD EPYC, Intel Xeon).", "HSE06 single point, 4 runs (164 atoms): 531 to 794 s each on 16 vCPUs (AMD EPYC, Intel Xeon)."]}